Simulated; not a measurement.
{"formula": "SnPO3F", "space_group": "P2_1/c", "property": "infrared spectrum", "method": {"name": "r²SCAN+rVV10, from the harmonic vibrations at Γ and the Born charges, with the response to a field in r²SCAN", "program": "dft", "known_error": "In our tests of r²SCAN on 200 measured infrared and Raman lines of 41 crystals, half of the frequencies were within 1.6% and nine in ten within 7%, soft ones worst, but no intensity was compared with a measurement."}, "notes": ["By symmetry, the optical modes are 18Ag + 18Bg, seen in Raman spectra alone; and 17Au + 16Bu, seen in infrared spectra alone.", "The lines are at their harmonic, transverse frequencies. Stability away from Γ wasn't calculated. Intensities are areas, averaged over directions and for a mole of the formula as it's written. A relative one has the largest as 100, and is null where symmetry forbids the line. Brackets give the direction of the field that is absorbed. Only the main shares of the kinetic energy are given. A line with no motion named may still stretch bonds.", "The values leave out spin–orbit coupling.", "The remaining notes are on the crystal's structure and ground state.", "The gap in r²SCAN+rVV10 is typically 20 to 30% too narrow, by our tests."], "structure": {"cell": {"a": 4.623, "b": 12.443, "c": 6.099, "beta": 98.1}, "sites": [["Sn", "4e", 0.0289, 0.1249, 0.2655], ["P", "4e", 0.4029, 0.6483, 0.8419], ["O", "4e", 0.2132, 0.7302, 0.7071], ["O", "4e", 0.2401, 0.5752, 0.9829], ["O", "4e", 0.3138, 0.1948, 0.5387], ["F", "4e", 0.4998, 0.5718, 0.6614]], "relaxed_in": "r²SCAN+rVV10", "starting_structure": "a calculated one from the Materials Project"}, "values": {"infrared_active_lines": 33, "strongest_line_cm-1": 1077, "its_intensity_km_per_mol": 1271, "total_intensity_km_per_mol": 4300, "highest_polar_longitudinal_frequency_cm-1": 1211, "lines": [{"frequency_cm-1": 44, "symmetry": "Ag", "relative_intensity": null, "raman_active": true, "kinetic_energy": "Sn 65%, O 20%"}, {"frequency_cm-1": 53, "symmetry": "Ag", "relative_intensity": null, "raman_active": true, "kinetic_energy": "Sn 56%, O 24%"}, {"frequency_cm-1": 56, "symmetry": "Au (∥ b)", "relative_intensity": 0, "raman_active": false, "kinetic_energy": "Sn 66%, O 15%"}, {"frequency_cm-1": 57, "symmetry": "Bg", "relative_intensity": null, "raman_active": true, "kinetic_energy": "Sn 65%, O 20%"}, {"frequency_cm-1": 69, "symmetry": "Bu (⊥ b)", "relative_intensity": 1, "raman_active": false, "kinetic_energy": "Sn 68%, O 22%"}, {"frequency_cm-1": 72, "symmetry": "Ag", "relative_intensity": null, "raman_active": true, "kinetic_energy": "Sn 77%"}, {"frequency_cm-1": 86, "symmetry": "Bg", "relative_intensity": null, "raman_active": true, "kinetic_energy": "Sn 79%"}, {"frequency_cm-1": 86, "symmetry": "Au (∥ b)", "relative_intensity": 0, "raman_active": false, "kinetic_energy": "Sn 71%"}, {"frequency_cm-1": 94, "symmetry": "Bg", "relative_intensity": null, "raman_active": true, "kinetic_energy": "Sn 66%, O 18%"}, {"frequency_cm-1": 121, "symmetry": "Bu (⊥ b)", "relative_intensity": 0, "raman_active": false, "kinetic_energy": "F 51%, O 36%", "motion": "turns PO₃F groups"}, {"frequency_cm-1": 130, "symmetry": "Ag", "relative_intensity": null, "raman_active": true, "kinetic_energy": "F 53%, O 31%"}, {"frequency_cm-1": 130, "symmetry": "Au (∥ b)", "relative_intensity": 1, "raman_active": false, "kinetic_energy": "F 45%, O 26%, Sn 24%"}, {"frequency_cm-1": 132, "symmetry": "Bg", "relative_intensity": null, "raman_active": true, "kinetic_energy": "F 53%, O 27%", "motion": "turns PO₃F groups"}, {"frequency_cm-1": 140, "symmetry": "Bu (⊥ b)", "relative_intensity": 6, "raman_active": false, "kinetic_energy": "O 61%, Sn 27%"}, {"frequency_cm-1": 141, "symmetry": "Ag", "relative_intensity": null, "raman_active": true, "kinetic_energy": "O 73%"}, {"frequency_cm-1": 144, "symmetry": "Au (∥ b)", "relative_intensity": 0, "raman_active": false, "kinetic_energy": "O 77%", "motion": "turns PO₃F groups"}, {"frequency_cm-1": 154, "symmetry": "Bu (⊥ b)", "relative_intensity": 5, "raman_active": false, "kinetic_energy": "F 34%, O 34%, Sn 26%"}, {"frequency_cm-1": 171, "symmetry": "Bg", "relative_intensity": null, "raman_active": true, "kinetic_energy": "O 74%", "motion": "turns PO₃F groups"}, {"frequency_cm-1": 171, "symmetry": "Ag", "relative_intensity": null, "raman_active": true, "kinetic_energy": "O 51%, Sn 23%, F 20%"}, {"frequency_cm-1": 173, "symmetry": "Au (∥ b)", "relative_intensity": 6, "raman_active": false, "kinetic_energy": "O 60%, Sn 21%"}, {"frequency_cm-1": 186, "symmetry": "Bg", "relative_intensity": null, "raman_active": true, "kinetic_energy": "O 72%, P 16%"}, {"frequency_cm-1": 188, "symmetry": "Au (∥ b)", "relative_intensity": 3, "raman_active": false, "kinetic_energy": "O 31%, F 26%, P 24%", "motion": "shifts PO₃F groups"}, {"frequency_cm-1": 197, "symmetry": "Ag", "relative_intensity": null, "raman_active": true, "kinetic_energy": "F 50%, O 31%, Sn 17%"}, {"frequency_cm-1": 197, "symmetry": "Bg", "relative_intensity": null, "raman_active": true, "kinetic_energy": "F 48%, O 34%", "motion": "turns PO₃F groups"}, {"frequency_cm-1": 204, "symmetry": "Bu (⊥ b)", "relative_intensity": 3, "raman_active": false, "kinetic_energy": "O 63%, F 30%", "motion": "turns PO₃F groups"}, {"frequency_cm-1": 206, "symmetry": "Au (∥ b)", "relative_intensity": 1, "raman_active": false, "kinetic_energy": "F 52%, O 30%", "motion": "turns PO₃F groups"}, {"frequency_cm-1": 225, "symmetry": "Bu (⊥ b)", "relative_intensity": 7, "raman_active": false, "kinetic_energy": "O 37%, F 28%, P 23%"}, {"frequency_cm-1": 227, "symmetry": "Ag", "relative_intensity": null, "raman_active": true, "kinetic_energy": "O 48%, P 23%, F 23%"}, {"frequency_cm-1": 228, "symmetry": "Au (∥ b)", "relative_intensity": 0, "raman_active": false, "kinetic_energy": "O 62%, Sn 20%"}, {"frequency_cm-1": 231, "symmetry": "Bg", "relative_intensity": null, "raman_active": true, "kinetic_energy": "O 57%, Sn 23%"}, {"frequency_cm-1": 236, "symmetry": "Bg", "relative_intensity": null, "raman_active": true, "kinetic_energy": "F 31%, Sn 28%, P 22%"}, {"frequency_cm-1": 246, "symmetry": "Bu (⊥ b)", "relative_intensity": 5, "raman_active": false, "kinetic_energy": "O 43%, Sn 41%"}, {"frequency_cm-1": 247, "symmetry": "Ag", "relative_intensity": null, "raman_active": true, "kinetic_energy": "O 50%, Sn 36%"}, {"frequency_cm-1": 391, "symmetry": "Au (∥ b)", "relative_intensity": 0, "raman_active": false, "kinetic_energy": "O 80%, F 18%", "motion": "bends PO₃F groups"}, {"frequency_cm-1": 392, "symmetry": "Bg", "relative_intensity": null, "raman_active": true, "kinetic_energy": "O 80%, F 17%", "motion": "bends PO₃F groups"}, {"frequency_cm-1": 404, "symmetry": "Bu (⊥ b)", "relative_intensity": 1, "raman_active": false, "kinetic_energy": "O 83%, F 16%", "motion": "bends PO₃F groups"}, {"frequency_cm-1": 405, "symmetry": "Ag", "relative_intensity": null, "raman_active": true, "kinetic_energy": "O 82%, F 16%", "motion": "bends PO₃F groups"}, {"frequency_cm-1": 412, "symmetry": "Ag", "relative_intensity": null, "raman_active": true, "kinetic_energy": "O 84%", "motion": "bends PO₃F groups"}, {"frequency_cm-1": 413, "symmetry": "Bu (⊥ b)", "relative_intensity": 6, "raman_active": false, "kinetic_energy": "O 81%", "motion": "bends PO₃F groups"}, {"frequency_cm-1": 438, "symmetry": "Bg", "relative_intensity": null, "raman_active": true, "kinetic_energy": "O 81%", "motion": "bends PO₃F groups"}, {"frequency_cm-1": 457, "symmetry": "Au (∥ b)", "relative_intensity": 0, "raman_active": false, "kinetic_energy": "O 84%", "motion": "bends PO₃F groups"}, {"frequency_cm-1": 492, "symmetry": "Bu (⊥ b)", "relative_intensity": 11, "raman_active": false, "kinetic_energy": "O 63%, P 20%, F 17%", "motion": "bends PO₃F groups"}, {"frequency_cm-1": 494, "symmetry": "Ag", "relative_intensity": null, "raman_active": true, "kinetic_energy": "O 63%, P 21%, F 16%", "motion": "bends PO₃F groups"}, {"frequency_cm-1": 508, "symmetry": "Au (∥ b)", "relative_intensity": 2, "raman_active": false, "kinetic_energy": "O 65%, P 21%", "motion": "bends PO₃F groups"}, {"frequency_cm-1": 515, "symmetry": "Bg", "relative_intensity": null, "raman_active": true, "kinetic_energy": "O 66%, P 22%", "motion": "bends PO₃F groups"}, {"frequency_cm-1": 531, "symmetry": "Ag", "relative_intensity": null, "raman_active": true, "kinetic_energy": "O 59%, P 29%", "motion": "bends PO₃F groups"}, {"frequency_cm-1": 533, "symmetry": "Bu (⊥ b)", "relative_intensity": 6, "raman_active": false, "kinetic_energy": "O 59%, P 30%", "motion": "bends PO₃F groups"}, {"frequency_cm-1": 535, "symmetry": "Au (∥ b)", "relative_intensity": 10, "raman_active": false, "kinetic_energy": "O 61%, P 25%", "motion": "bends PO₃F groups"}, {"frequency_cm-1": 552, "symmetry": "Bg", "relative_intensity": null, "raman_active": true, "kinetic_energy": "O 59%, P 25%", "motion": "bends PO₃F groups"}, {"frequency_cm-1": 555, "symmetry": "Au (∥ b)", "relative_intensity": 4, "raman_active": false, "kinetic_energy": "O 63%, P 26%", "motion": "bends PO₃F groups"}, {"frequency_cm-1": 574, "symmetry": "Bg", "relative_intensity": null, "raman_active": true, "kinetic_energy": "O 73%, P 17%", "motion": "bends PO₃F groups"}, {"frequency_cm-1": 574, "symmetry": "Bu (⊥ b)", "relative_intensity": 2, "raman_active": false, "kinetic_energy": "O 66%, P 20%", "motion": "bends PO₃F groups"}, {"frequency_cm-1": 579, "symmetry": "Ag", "relative_intensity": null, "raman_active": true, "kinetic_energy": "O 66%, P 22%", "motion": "bends PO₃F groups"}, {"frequency_cm-1": 825, "symmetry": "Au (∥ b)", "relative_intensity": 12, "raman_active": false, "kinetic_energy": "F 57%, P 36%", "motion": "stretches P–F"}, {"frequency_cm-1": 840, "symmetry": "Bu (⊥ b)", "relative_intensity": 14, "raman_active": false, "kinetic_energy": "F 55%, P 37%", "motion": "stretches P–F"}, {"frequency_cm-1": 846, "symmetry": "Ag", "relative_intensity": null, "raman_active": true, "kinetic_energy": "F 57%, P 36%", "motion": "stretches P–F"}, {"frequency_cm-1": 847, "symmetry": "Bg", "relative_intensity": null, "raman_active": true, "kinetic_energy": "F 57%, P 33%", "motion": "stretches P–F"}, {"frequency_cm-1": 1007, "symmetry": "Au (∥ b)", "relative_intensity": 4, "raman_active": false, "kinetic_energy": "O 87%", "motion": "stretches P–O symmetrically"}, {"frequency_cm-1": 1010, "symmetry": "Bg", "relative_intensity": null, "raman_active": true, "kinetic_energy": "O 83%, P 16%", "motion": "stretches P–O symmetrically"}, {"frequency_cm-1": 1010, "symmetry": "Ag", "relative_intensity": null, "raman_active": true, "kinetic_energy": "O 86%", "motion": "stretches P–O symmetrically"}, {"frequency_cm-1": 1011, "symmetry": "Bu (⊥ b)", "relative_intensity": 30, "raman_active": false, "kinetic_energy": "O 85%", "motion": "stretches P–O symmetrically"}, {"frequency_cm-1": 1068, "symmetry": "Au (∥ b)", "relative_intensity": 19, "raman_active": false, "kinetic_energy": "O 58%, P 42%", "motion": "stretches P–O antisymmetrically"}, {"frequency_cm-1": 1075, "symmetry": "Ag", "relative_intensity": null, "raman_active": true, "kinetic_energy": "O 56%, P 44%", "motion": "stretches P–O antisymmetrically"}, {"frequency_cm-1": 1077, "symmetry": "Bu (⊥ b)", "relative_intensity": 100, "raman_active": false, "kinetic_energy": "O 55%, P 44%", "motion": "stretches P–O antisymmetrically"}, {"frequency_cm-1": 1078, "symmetry": "Bg", "relative_intensity": null, "raman_active": true, "kinetic_energy": "O 58%, P 42%", "motion": "stretches P–O antisymmetrically"}, {"frequency_cm-1": 1110, "symmetry": "Ag", "relative_intensity": null, "raman_active": true, "kinetic_energy": "O 59%, P 41%", "motion": "stretches P–O antisymmetrically"}, {"frequency_cm-1": 1112, "symmetry": "Bu (⊥ b)", "relative_intensity": 41, "raman_active": false, "kinetic_energy": "O 59%, P 41%", "motion": "stretches P–O antisymmetrically"}, {"frequency_cm-1": 1133, "symmetry": "Au (∥ b)", "relative_intensity": 38, "raman_active": false, "kinetic_energy": "O 59%, P 41%", "motion": "stretches P–O antisymmetrically"}, {"frequency_cm-1": 1187, "symmetry": "Bg", "relative_intensity": null, "raman_active": true, "kinetic_energy": "O 60%, P 40%", "motion": "stretches P–O antisymmetrically"}]}, "ground_state": {"method": "r²SCAN+rVV10", "program": "dft", "energy_above_hull_meV_per_atom": 0, "magnetic_order": "none"}, "notes_on_the_results": {"notes": ["The Born charges, as means over directions and each element's atoms, are 2.90 for Sn, 3.85 for P, −1.88 for O and −1.11 for F."]}, "run_times": {"this_property": ["r²SCAN+rVV10 finite-difference Γ-point phonons with their ground state (24 atoms, 24 k-points): 2.0 min on 16 vCPUs (AMD EPYC).", "r²SCAN DFPT permittivity and Born charges with their ground state (24 atoms, 24 k-points, further k-points of its own for the field's response): 15 s on 16 vCPUs (AMD EPYC).", "Together these used 36 vCPU-minutes."]}}